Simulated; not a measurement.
{"formula": "K3GdF6", "space_group": "P2_1/c", "property": "the optical frequencies, with the atoms that move in each", "method": {"name": "lattice dynamics at Γ, starting from the crystal as relaxed in r²SCAN+rVV10", "program": "our DFT code", "run_in": "r²SCAN+rVV10", "as_run": ["Our DFT code calculated the vibrations at Γ from displacements in r²SCAN+rVV10, for the relaxed crystal, in its magnetic order."], "in_general": "The harmonic frequencies at the zone centre of the primitive cell are calculated in the ground state's own method and magnetic order, for a metal or an insulator. They leave out the longitudinal shift, anharmonicity and the rest of the zone, so they can't show that a crystal is stable. Against 15 or more crystals' measurements, r²SCAN's and HSE06's highest frequency was typically 2 or 3% off, more if soft. Our DFT code gives the force constants, or VASP the forces on displaced atoms, from which our own scripts take them. The scripts impose the crystal's symmetry and the acoustic sum rule, and find the modes."}, "notes": ["Our DFT code calculated the vibrations at Γ from displacements in r²SCAN+rVV10, for the relaxed crystal, in its magnetic order."], "structure": {"cell": {"a": 6.287, "b": 6.586, "c": 10.712, "beta": 123.81}, "sites": [["K", "2a", 0, 0, 0], ["K", "4e", 0.2193, 0.059, 0.7419], ["Gd", "2d", 0.5, 0, 0.5], ["F", "4e", 0.1625, 0.1793, 0.4469], ["F", "4e", 0.2464, 0.7288, 0.4197], ["F", "4e", 0.3997, 0.068, 0.2707]], "relaxed_in": "r²SCAN+rVV10", "starting_structure": "a calculated one from the Materials Project"}, "values": {"lowest_optical_vibration_at_Γ_in_cm⁻¹": 27, "highest_vibration_at_Γ_without_the_longitudinal_shift_in_cm⁻¹": 465}, "notes_on_the_results": {"notes": ["Optical vibrations at Γ in cm⁻¹, each with the element that has the largest share of its kinetic energy: 27 (47% F), 41 (49% F), 58 (78% F), 60 (56% Gd), 61 (61% F), 69 (38% F), 76 (63% K), 77 (82% F), 83 (65% F), 89 (53% K), 103 (53% F), 105 (67% F), 106 (55% K), 109 (81% K), 110 (71% K), 112 (48% F), 122 (56% F), 125 (46% K), 125 (54% K), 133 (62% K), 134 (45% F), 137 (64% F), 146 (43% K), 150 (55% F), 155 (76% K), 156 (58% K), 157 (50% K), 161 (59% K), 162 (62% F), 172 (50% K), 177 (53% F), 182 (76% K), 190 (71% F), 193 (68% F), 200 (84% F), 209 (51% K), 210 (95% F), 214 (53% F), 217 (76% F), 218 (86% F), 219 (98% F), 222 (49% F), 227 (86% F), 239 (70% F), 241 (99% F), 351 (86% F), 354 (85% F), 357 (84% F), 364 (100% F), 371 (83% F), 374 (100% F), 375 (100% F), 377 (84% F), 384 (82% F), 399 (99% F), 462 (100% F), 465 (100% F). In a polar crystal these are the transverse frequencies.", "Each element's frequency in cm⁻¹, if one of its atoms moved in every primitive cell, all in step, with the other atoms held, as a root mean square over sites and directions: K 144, Gd 173 and F 255. The root mean square of all the frequencies at Γ, with the three acoustic ones as zero, is 219 cm⁻¹."]}, "run_times": {"this_calculation": ["Our DFT code, r²SCAN+rVV10 finite-difference Γ-point phonons with their ground state (20 atoms, 24 k-points, spin-polarised): 24 min on 16 vCPUs (AMD EPYC)."]}}